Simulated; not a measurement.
{"formula": "Sc6InAl3", "space_group": "P2_1/m", "property": "electric field gradients and quadrupole couplings", "method": {"name": "r²SCAN", "program": "dft", "known_error": "In our tests on 74 crystals, none a known magnet or with a U, 83 quadrupole couplings lay typically 10% from the measured ones, but small ones can be far off, and in four salts with nearly degenerate d orbitals Fe's Mössbauer splittings were mostly 1.6 to 3 times too large."}, "notes": ["The gradients are for atoms at rest. Vzz is the tensor's principal value of largest size. A coupling is the size of eQVzz/h, for the isotope's tabulated quadrupole moment Q (Stone, IAEA, INDC(NDS)-0833, 2021). A site's number counts its element's sites in the structure's order.", "Spin–orbit coupling is left out, which can move the gradients at and beside In. In our tests it moved some heavy elements' by next to nothing, and Bi's in Bi₂Se₃ by over half.", "The gradients are those of the magnetic state, whose order, uneven filling of the orbitals or slight distortion can give a site a gradient or an asymmetry that the structure's symmetry forbids. Where it makes a site's atoms differ, the largest is given. An NQR line leaves out the hyperfine field of that order, which would split it."], "caution": "Some of these results are doubtful; see the notes after them.", "values": {"sites": {"Sc1": {"Vzz_1e21_V_per_m2": -0.82, "asymmetry": 0.92, "isotope": "45Sc", "quadrupole_coupling_size_MHz": 4.36, "highest_NQR_line_MHz": 0.849}, "Sc2": {"Vzz_1e21_V_per_m2": -1.16, "asymmetry": 0.05, "isotope": "45Sc", "quadrupole_coupling_size_MHz": 6.15, "highest_NQR_line_MHz": 1.32}, "Sc3": {"Vzz_1e21_V_per_m2": -1.92, "asymmetry": 0.36, "isotope": "45Sc", "quadrupole_coupling_size_MHz": 10.2, "highest_NQR_line_MHz": 2.16}, "Sc4": {"Vzz_1e21_V_per_m2": 0.84, "asymmetry": 0.08, "isotope": "45Sc", "quadrupole_coupling_size_MHz": 4.46, "highest_NQR_line_MHz": 0.956}, "Sc5": {"Vzz_1e21_V_per_m2": -0.92, "asymmetry": 0.61, "isotope": "45Sc", "quadrupole_coupling_size_MHz": 4.89, "highest_NQR_line_MHz": 1.01}, "Sc6": {"Vzz_1e21_V_per_m2": -0.76, "asymmetry": 0.98, "isotope": "45Sc", "quadrupole_coupling_size_MHz": 4.06, "highest_NQR_line_MHz": 0.779}, "In": {"Vzz_1e21_V_per_m2": -1.8, "asymmetry": 0.19, "isotope": "115In", "quadrupole_coupling_size_MHz": 33.7, "highest_NQR_line_MHz": 5.6}, "Al1": {"Vzz_1e21_V_per_m2": -0.74, "asymmetry": 0.12, "Vzz_axis": "at 31° to its shortest bond (to Sc)", "isotope": "27Al", "quadrupole_coupling_size_MHz": 2.62, "highest_NQR_line_MHz": 0.785}, "Al2": {"Vzz_1e21_V_per_m2": -1.62, "asymmetry": 0.9, "Vzz_axis": "along b", "isotope": "27Al", "quadrupole_coupling_size_MHz": 5.76, "highest_NQR_line_MHz": 1.55}, "Al3": {"Vzz_1e21_V_per_m2": -0.88, "asymmetry": 0.14, "Vzz_axis": "at 58° to its shortest bond (to Sc)", "isotope": "27Al", "quadrupole_coupling_size_MHz": 3.12, "highest_NQR_line_MHz": 0.931}}}, "structure": {"cell": {"a": 8.612, "b": 4.84, "c": 10.522, "beta": 106.52}, "sites": [["Sc", "2e", 0.0472, 0.25, 0.4157], ["Sc", "2e", 0.2372, 0.25, 0.9954], ["Sc", "2e", 0.3641, 0.25, 0.3219], ["Sc", "2e", 0.405, 0.25, 0.6118], ["Sc", "2e", 0.6742, 0.25, 0.2108], ["Sc", "2e", 0.8489, 0.25, 0.8188], ["In", "2e", 0.5483, 0.25, 0.8973], ["Al", "2e", 0.1183, 0.25, 0.7083], ["Al", "2e", 0.7268, 0.25, 0.5249], ["Al", "2e", 0.9678, 0.25, 0.1199]], "relaxed_in": "r²SCAN", "starting_structure": "a calculated one from the Alexandria database"}, "ground_state": {"method": "r²SCAN", "program": "dft", "energy_above_hull_meV_per_atom": 48, "magnetic_order": "antiferromagnetic", "kind_of_order_is_decided_in_this_method": false}, "notes_on_the_results": {"notes": ["By Löwdin's projections, Al1's p orbital along the axis of Vzz holds 0.89 electrons, and the two across it 0.85 each on average; Al2's p orbital along the axis of Vzz holds 0.99 electrons, and the two across it 0.90 each on average; Al3's p orbital along the axis of Vzz holds 0.95 electrons, and the two across it 0.83 each on average. These counts move charge from anions to cations, so they compare only between sites with like neighbours, and to about 0.03 electron. In our tests an imbalance of under 0.2 electron followed the gradient poorly.", "At Sc1, Sc2, Sc3, Sc4, Sc5, Sc6 and In, a coarser mesh of k-points may change the gradient by up to a quarter, or by 0.04 × 10²¹ V/m² where it is small.", "Where the asymmetry is near 1, Vzz's sign and axis say little.", "The remaining notes are on the crystal's structure and ground state.", "The magnetic order is undecided, since the lowest states are too close to rank with confidence. DFT often gives a metal weak moments that the real one lacks, so this one's may not be real."]}, "run_times": {"this_property": ["r²SCAN single point with electric field gradients, 2 runs (40 atoms, spin-polarised): 4.4 min (120 k-points) and 4.7 min (70 k-points) on 16 vCPUs.", "r²SCAN single point (40 atoms, 120 k-points, spin-polarised): 5.7 min on 16 vCPUs (AMD EPYC).", "Together these used 3.9 vCPU-hours."]}}